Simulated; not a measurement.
{"formula": "PbBr2", "space_group": "Pnma", "property": "the band gap in LAK, TASK, mTASK or HLE17, semilocal stand-ins for a hybrid", "method": {"name": "a meta-GGA made for gaps, starting from the crystal as relaxed in r²SCAN+rVV10", "program": "VASP 6.6.1", "settings": {"functional": "TASK"}, "run_in": "TASK", "in_general": "Each meta-GGA is self-consistent on the ground state's structure and magnetic order, without spin–orbit coupling. In our tests against measured gaps, mean errors for s–p semiconductors and wide-gap insulators were: TASK +0.1 and −0.5 eV, mTASK +0.4 and +0.5, LAK −0.2 and −2.4, HLE17 −0.3 and −1.7, and r²SCAN −0.6 and −2.5. All were low for oxides with empty d shells, and TASK averaged −0.7 in oxides and fluorides. VASP gives the levels, and our own scripts find the band edges. Any check in GPAW calls Libxc through a wrapper of our own for LAK and HLE17, and makes some of its PAW files afresh.", "caveats": ["With Tl, Pb or Bi, TASK's gaps lay 0.9 eV over the measured ones on average in our 15 tests, partly for want of spin–orbit coupling."]}, "notes": ["With Tl, Pb or Bi, TASK's gaps lay 0.9 eV over the measured ones on average in our 15 tests, partly for want of spin–orbit coupling."], "values": {"band_gap_in_TASK_in_eV": 4.55, "excess_of_the_least_direct_gap_over_the_band_gap_in_TASK_in_eV": 0.13}, "structure": {"cell": {"a": 8.004, "b": 4.725, "c": 9.581}, "sites": [["Pb", "4c", 0.2344, 0.25, 0.0895], ["Br", "4c", 0.0172, 0.25, 0.8384], ["Br", "4c", 0.1419, 0.25, 0.4206]], "relaxed_in": "r²SCAN+rVV10", "starting_structure": "a measured one from the Crystallography Open Database"}, "notes_on_the_results": {"notes": ["Band gap in TASK, by VASP, on the structure that r²SCAN+rVV10 gave: 4.55 eV, indirect, from a point near k = (0.39, 0.45, 0.03) to a point near k = (0.35, 0, 0.4). The least direct gap is 4.68 eV, at a point near k = (0.34, 0, 0.37). Here k is in the reciprocal axes of the conventional cell.", "Band gap in r²SCAN+rVV10 itself, by our DFT code in the ground state: 3.54 eV, indirect, from a point near k = (0.39, 0.45, 0.03) to a point near k = (0.37, 0, 0.41)."]}, "run_times": {"this_calculation": ["VASP, TASK ground state and band-edge search (12 atoms, 45 k-points): 5.9 min on 16 vCPUs (AMD EPYC)."]}}